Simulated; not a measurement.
{"formula": "SrNi2TeO6", "space_group": "R3", "property": "phonon spectrum", "method": {"name": "harmonic phonons by finite displacements in r²SCAN+U", "program": "The DFT code for the forces and phonopy 4.13 for the interpolation, with our own scripts for the force constants and sums", "known_error": "In our tests of r²SCAN on magnetic insulators, mostly with a U, the highest optical frequency at Γ, without any longitudinal shift, was typically 1% from the measured one and at worst 35% (17 crystals), and the entropy, which lacks the spins' part, up to 22% too low (4)."}, "notes": ["The force constants are from frozen waves at 4 distinct wavevectors, on a superlattice that is at least 10 Å across.", "The LO–TO splitting is from Born charges and ε∞ found by perturbation theory with PBEsol+U, on the crystal as relaxed in PBEsol+U, with a U of 6.2 eV on Ni, so the longitudinal modes and the highest frequency are less sure than the rest.", "The optical frequencies at Γ are without the shift of the longitudinal modes.", "The sums over the modes are given whether or not the crystal survives to each temperature, and leave out anharmonicity, thermal expansion and the spins' part.", "The forces are those of its calculated ferrimagnetic order at 0 K.", "An instability between the calculated wavevectors could be missed, as could a weak one to a uniform strain.", "The Debye temperature is that of a Debye spectrum with the same mean frequency, and can lie far from the usual one, which rests on the sound waves.", "The dispersion's lines are in the reciprocal axes of the conventional cell, and run from Γ up to the wave that doubles the primitive cell. A point with * is interpolated, which is least sure for the lowest branches, and can make a real mode imaginary. At ζ = 0 the longitudinal modes have their shift for that direction.", "Wavevectors q are in the reciprocal axes of the conventional cell.", "The values leave out spin–orbit coupling.", "The remaining notes are on the crystal's structure and ground state.", "In our tests on oxides of divalent Mn or Ni, the gap in r²SCAN with a U was mostly too narrow, by up to 1.8 eV.", "r²SCAN+U can choose the wrong magnetic order, or give one to a crystal that really has none."], "values": {"has_imaginary_modes": false, "highest_frequency_cm-1": 705, "optical_frequencies_at_gamma_cm-1": [125, 171, 171, 190, 192, 192, 234, 234, 236, 268, 268, 330, 346, 346, 346, 384, 403, 403, 497, 497, 528, 580, 580, 632, 632, 642, 698], "highest_longitudinal_frequency_at_gamma_cm-1": 703, "frequencies_at_zone_boundary_cm-1": {"q = (1/2, 0, 1/2)": [68, 97, 101, 121, 143, 172, 177, 186, 200, 219, 231, 237, 273, 290, 306, 324, 351, 365, 381, 422, 436, 504, 512, 564, 586, 616, 619, 644, 664, 697], "q = (0, 1/2, 1)": [78, 82, 110, 133, 143, 159, 173, 188, 199, 214, 226, 233, 290, 291, 302, 328, 342, 355, 400, 414, 442, 515, 528, 558, 590, 606, 620, 639, 659, 696], "q = (0, 0, 3/2)": [90, 90, 95, 118, 118, 176, 184, 198, 198, 234, 234, 238, 282, 282, 307, 338, 338, 354, 404, 404, 427, 502, 502, 571, 571, 611, 636, 636, 667, 705]}, "dispersion_cm-1": {"(ζ, 0, 0)": {"ζ = 0": [0, 0, 0, 125, 171, 178, 190, 192, 192, 234, 236, 242, 268, 273, 330, 346, 346, 351, 384, 403, 439, 497, 528, 562, 580, 589, 632, 642, 675, 698], "ζ = 3/4*": [75, 84, 104, 134, 147, 155, 169, 187, 198, 226, 234, 247, 277, 288, 320, 324, 335, 360, 399, 412, 433, 505, 515, 569, 581, 600, 629, 645, 662, 699], "ζ = 3/2": [78, 82, 110, 133, 143, 159, 173, 188, 199, 214, 226, 233, 290, 291, 302, 328, 342, 355, 400, 414, 442, 515, 528, 558, 590, 606, 620, 639, 659, 696]}, "(ζ, ζ, 0)": {"ζ = 0": [0, 0, 0, 125, 171, 178, 190, 192, 192, 234, 236, 242, 268, 273, 330, 346, 346, 351, 384, 403, 439, 497, 528, 562, 580, 589, 632, 642, 675, 698], "ζ = 1/3*": [83, 93, 107, 122, 143, 160, 166, 187, 206, 219, 224, 243, 276, 291, 302, 333, 338, 363, 394, 419, 439, 508, 520, 555, 598, 611, 618, 645, 657, 696], "ζ = 1/2": [78, 82, 110, 133, 143, 159, 173, 188, 199, 214, 226, 233, 290, 291, 302, 328, 342, 355, 400, 414, 442, 515, 528, 558, 590, 606, 620, 639, 659, 696]}, "(0, 0, ζ)": {"ζ = 0": [0, 0, 0, 131, 171, 171, 192, 192, 198, 234, 234, 268, 268, 273, 330, 346, 346, 347, 403, 403, 411, 497, 497, 580, 580, 612, 632, 632, 662, 703], "ζ = 3/4*": [54, 57, 90, 131, 144, 149, 192, 193, 202, 233, 234, 259, 271, 282, 322, 331, 348, 354, 398, 408, 420, 497, 501, 573, 579, 611, 630, 637, 665, 704], "ζ = 3/2": [90, 90, 95, 118, 118, 176, 184, 198, 198, 234, 234, 238, 282, 282, 307, 338, 338, 354, 404, 404, 427, 502, 502, 571, 571, 611, 636, 636, 667, 705]}}, "density_of_states": {"bin_width_cm-1": 40, "percent_of_modes": [0, 4, 7, 8, 11, 9, 5, 7, 9, 4, 7, 0, 5, 3, 6, 6, 6, 3]}, "mean_frequency_cm-1": 350, "mean_frequency_by_element_cm-1": {"Sr": 149, "Ni": 210, "Te": 253, "O": 447}, "debye_temperature_of_the_mean_frequency_K": 672, "widest_gap_cm-1": 54, "branch_groups": [{"branches": 14, "range_cm-1": [0, 292], "kinetic_energy_percent": {"Ni": 39, "O": 26, "Sr": 20, "Te": 15}}, {"branches": 4, "range_cm-1": [301, 367], "kinetic_energy_percent": {"O": 83}}, {"branches": 3, "range_cm-1": [378, 442], "kinetic_energy_percent": {"O": 89}}, {"branches": 2, "range_cm-1": [496, 528], "kinetic_energy_percent": {"O": 88}}, {"branches": 6, "range_cm-1": [553, 675], "kinetic_energy_percent": {"O": 95}}, {"branches": 1, "range_cm-1": [696, 705], "kinetic_energy_percent": {"O": 97}}], "zero_point_energy_meV_per_atom": 65.1, "vibrational_free_energy_meV_per_atom": {"50 K": 65, "100 K": 63, "200 K": 54, "298 K": 38, "600 K": -49, "1000 K": -220}, "vibrational_entropy_J_per_K_mol_atoms": {"50 K": 1.2, "100 K": 4.7, "200 K": 12.7, "298 K": 19.7, "600 K": 34.7, "1000 K": 46.9}, "isochoric_heat_capacity_J_per_K_mol_atoms": {"50 K": 2.8, "100 K": 7.9, "200 K": 15.3, "298 K": 19.2, "600 K": 23.2, "1000 K": 24.3}, "isochoric_specific_heat_at_298_K_J_per_g_K": 0.449, "mean_on_site_force_constant_N_per_m": {"Sr": 152, "Ni": 177, "Te": 688, "O": 214}, "rms_displacement_along_one_axis_at_298_K_Å": {"Sr": 0.085, "Ni": 0.073, "Te": 0.058, "O": 0.082}, "rms_displacement_along_one_axis_at_0_K_Å": {"Sr": 0.04, "Ni": 0.04, "Te": 0.028, "O": 0.055}, "rms_displacement_by_axis_at_298_K_Å": {"Sr": {"c": 0.092, "perpendicular to c": 0.081}, "Ni": {"c": 0.076, "perpendicular to c": 0.071}, "Te": {"c": 0.059, "perpendicular to c": 0.057}, "O": {"c": 0.084, "perpendicular to c": 0.081}}}, "structure": {"cell": {"a": 5.341, "c": 14.551}, "sites": [["Sr", "3a", 0, 0, 0], ["Ni", "3a", 0, 0, 0.2124], ["Ni", "3a", 0, 0, 0.7237], ["Te", "3a", 0, 0, 0.5262], ["O", "9b", 0.0016, 0.6808, 0.462], ["O", "9b", 0.1, 0.3633, 0.281]], "relaxed_in": "r²SCAN+U (U = 2.4 eV on Ni)", "starting_structure": "a calculated one from the Open Quantum Materials Database"}, "ground_state": {"method": "r²SCAN+U", "program": "dft", "energy_above_hull_meV_per_atom": 67, "magnetic_order": "ferrimagnetic"}, "notes_on_the_results": {"notes": ["The zone's boundary is listed only where a wave doubles the cell. The softest mode there has 36% of its kinetic energy on Sr, 29% on O, 20% on Te and 16% on Ni. O moves furthest.", "The remaining notes are on the crystal's structure and ground state.", "The crystal lies 67 meV per atom above another structure of this formula, one from our own calculations in space group C2/m.", "Its opposed Ni moments are equal, as in an antiferromagnet, and it counts as ferrimagnetic only because no symmetry relates their sites."]}, "run_times": {"this_property": ["r²SCAN+U single point, 21 runs (10 atoms, 128 k-points, spin-polarised): 22 to 58 s each on 4 vCPUs (AMD EPYC), summing to 13 min.", "r²SCAN+U single point, 72 runs (20 atoms, 64 k-points, spin-polarised): 16 to 31 s each on 16 vCPUs (AMD EPYC), summing to 29 min.", "PBEsol+U single point, 2 runs (10 atoms, spin-polarised): 11 s (98 k-points) and 19 s (7×7×7 k-mesh) on 4 vCPUs (AMD EPYC).", "PBEsol+U relaxation (10 atoms, 98 k-points, spin-polarised, 6 steps): 16 s on 4 vCPUs (AMD EPYC).", "PBEsol+U single point with band energies (10 atoms, 7×7×7 k-mesh, bands at 92 k-points, spin-polarised): 14 s on 16 vCPUs (AMD EPYC).", "PBEsol+U single point with band energies (10 atoms, 7×7×7 k-mesh, bands at 33 k-points, spin-polarised): 26 s on 4 vCPUs (AMD EPYC).", "PBEsol+U DFPT permittivity and Born charges with their ground state (10 atoms, 5×5×5 k-mesh, further k-points of its own for the field's response, spin-polarised): 27 s on 16 vCPUs (AMD EPYC).", "phonopy, phonon spectrum and thermal properties from given force constants (10 atoms): 5 s on 4 vCPUs (Intel Xeon).", "phonopy, phonon density of states from given force constants (10 atoms): 3 s on 4 vCPUs (Intel Xeon).", "phonopy, phonon dispersion from given force constants (10 atoms): 1 s on 4 vCPUs (Intel Xeon).", "Together these used 8.8 vCPU-hours."]}}